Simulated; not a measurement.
{"formula": "Li2Al(CO3)(PO4)", "space_group": "P2_1/m", "property": "relaxed structure and formation energy", "method": {"name": "r²SCAN", "program": "dft", "known_error": "On oxides and halides in our tests, it missed measured formation enthalpies by 0.07 eV per atom and volumes by 1% on average. Its competing phases and elements may have used any of our builds. Put on one zero, their energies agreed within 0.13 meV per atom in nine of ten, but about one magnetic run in fifty ended in another state."}, "notes": ["A learned potential took the relaxation's first steps, and DFT finished it. No distortion of lower symmetry was looked for, except any that an order of spins or orbitals brings, so the crystal may be unstable against one.", "The hull is built from a list of measured and predicted phases of these elements, in the same method. Most of those were relaxed by a learned potential and then loosely by DFT, which in a few left the potential's cell as it was.", "A label such as O1 counts that element's sites, in the structure's order.", "Our list of phases has no other structure of this formula, so none was compared.", "The relaxed crystal is itself among the listed phases, one from the Materials Project.", "The gap in r²SCAN is typically 20 to 30% too narrow, by our tests."], "values": {"formation_energy_eV_per_atom": -2.428, "energy_above_hull_meV_per_atom": 24, "cohesive_energy_eV_per_atom": 5.56, "band_gap_eV": 6.58, "gap_is_direct": false, "least_direct_gap_eV": 6.63, "density_g_per_cm3": 2.59, "volume_Å3_per_atom": 10.47, "magnetic_order": "none", "dimensions_of_bonding": 3, "is_polar": false, "nearest_neighbours_Å": {"C–O": 1.25, "P–O": 1.52, "Al–O": 1.83, "Li–O": 1.96}, "neighbours": {"Li": "5 O at 1.96 to 2.22 Å", "Al": "6 O at 1.83 to 2.02 Å [AlO₆ octahedron, uneven bonds, angles 66 to 105°]", "C": "3 O (1 at 1.25, 1 at 1.30 and 1 at 1.31 Å)", "P": "4 O (2 at 1.52 and 2 at 1.54 Å)", "O1": "1 P at 1.54 Å, 1 Al at 1.86 Å (P–O–Al 136°) and 2 Li at 2.22 Å", "O2 and O5": "1 C at 1.30 to 1.31 Å, 1 Al at 1.95 to 2.02 Å and 2 Li at 2.08 to 2.13 Å", "O3": "1 P at 1.54 Å and 1 Al at 1.83 Å (P–O–Al 132°)", "O4": "1 C at 1.25 Å and 2 Li at 1.96 Å", "O6": "1 P at 1.52 Å, 1 Al at 1.86 Å (P–O–Al 137°) and 1 Li at 2.19 Å"}, "shortest_distances_of_other_pairs_Å": {"Li–Al": 2.74, "Li–Li": 2.89}, "lowest_mixture_of_other_formulas": [{"formula": "LiAl(CO3)2", "space_group": "R-3", "share_of_atoms": 0.417, "formation_energy_eV_per_atom": -2.096, "structure_is_by_analogy": true}, {"formula": "Li3PO4", "space_group": "Pmn2_1", "share_of_atoms": 0.333, "formation_energy_eV_per_atom": -2.588, "structure_is_from": "the Materials Project"}, {"formula": "AlPO4", "space_group": "P3_221", "share_of_atoms": 0.25, "formation_energy_eV_per_atom": -2.86, "structure_is_from": "the Materials Project"}], "energy_above_that_mixture_meV_per_atom": 24}, "structure": {"cell": {"a": 4.949, "b": 6.143, "c": 8.292, "beta": 94.32}, "sites": [["Li", "4f", 0.2216, 0.015, 0.2896], ["Al", "2e", 0.7912, 0.25, 0.1541], ["C", "2e", 0.7336, 0.25, 0.4373], ["P", "2e", 0.2719, 0.25, 0.925], ["O", "2e", 0.1417, 0.25, 0.0883], ["O", "2e", 0.536, 0.25, 0.3224], ["O", "2e", 0.582, 0.25, 0.9629], ["O", "2e", 0.6945, 0.25, 0.5846], ["O", "2e", 0.971, 0.25, 0.3805], ["O", "4f", 0.1821, 0.0505, 0.8259]], "relaxed_in": "r²SCAN", "before_relaxation": {"source": "a calculated one from the Materials Project", "space_group": "P2_1/m", "cell": {"a": 5.019, "b": 6.192, "c": 8.37, "beta": 93.75}, "sites": [["Li", "4f", 0.2259, 0.0167, 0.2893], ["Al", "2e", 0.7908, 0.25, 0.1543], ["C", "2e", 0.7334, 0.25, 0.4386], ["P", "2e", 0.2767, 0.25, 0.9262], ["O", "2e", 0.1431, 0.25, 0.0895], ["O", "2e", 0.5356, 0.25, 0.3257], ["O", "2e", 0.5843, 0.25, 0.9638], ["O", "2e", 0.6967, 0.25, 0.587], ["O", "2e", 0.9687, 0.25, 0.3794], ["O", "4f", 0.1896, 0.0507, 0.8268]]}}, "notes_on_the_results": {"notes": ["Through its 5 O, Li shares faces with 1 Li and 1 Al, and corners with 1 Li (Li–O–Li 112°), 1 Al, 3 C and 2 P. Through its 6 O, Al shares faces with 2 Li, an edge with 1 C, and corners with 2 Li and 4 P. Through its 3 O, C shares an edge with 1 Al, and corners with 6 Li. Through its 4 O, P shares corners with 4 Li and 4 Al.", "The formation energy is relative to bcc Li, fcc Al, graphite, black P (measured enthalpies usually start from red P or else from white P, which lies higher) and O₂ molecules.", "No moments survive from a start with parallel spins.", "The band gap is indirect, from the zone-boundary point k = (0.5, 0, 0) to Γ. The least direct gap lies at the zone-boundary point k = (0.5, 0, −0.5). Here k is in the reciprocal axes of the conventional cell."]}, "run_times": {"relaxation_and_ground_state": ["The learned potential PET-MAD, first guess at the structure, which DFT may not use (24 atoms): 18 s on 4 vCPUs (Intel Xeon).", "r²SCAN single point, 2 runs (24 atoms): 16 s (36 k-points, spin-polarised) and 24 s (160 k-points) on 4 vCPUs.", "r²SCAN relaxation (24 atoms, 36 k-points, 6 steps): 11 s on 4 vCPUs (Intel Xeon 6975P-C).", "r²SCAN single point with band energies, 2 runs (24 atoms, 36 k-points): 19 s (bands at 37 k-points) and 25 s (bands at 95 k-points) on 4 vCPUs (Intel Xeon 6975P-C).", "Together these used 7.5 vCPU-minutes."]}}